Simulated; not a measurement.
{"formula": "YTaO4", "space_group": "P2/c", "property": "the gap, split-off energies, and Rashba and valley splittings of an insulator", "method": {"name": "a study of the band edges with spin–orbit coupling, starting from the crystal as relaxed in r²SCAN", "program": "dft", "settings": {"functional": "r2SCAN"}, "run_in": "r²SCAN with spin–orbit coupling", "as_run": ["The DFT code calculated the crystal again in r²SCAN with spin–orbit coupling, self-consistently and with no atom moved."], "in_general": "The DFT code finds the band edges self-consistently with spin–orbit coupling, on the ground state's structure. A Rashba or other linear coefficient is half the slope at which the spins' branches part, from where time reversal joins them. In r²SCAN, split-off energies lie typically 5% under the measurements in Carrier and Wei (arXiv:cond-mat/0403409). One giant Rashba splitting matches Sakano's photoemission (arXiv:1205.3005). The gaps are too narrow. The DFT code gives the levels and spins. Our own scripts take their differences and slopes, and take the crystal field out of a split-off energy by Hopfield's model."}, "notes": ["The DFT code calculated the crystal again in r²SCAN with spin–orbit coupling, self-consistently and with no atom moved.", "The crystal has an inversion, which with time reversal keeps every level twofold, so no band's spins are split."], "structure": {"cell": {"a": 5.115, "b": 5.459, "c": 5.305, "beta": 96.46}, "sites": [["Y", "2e", 0, 0.234, 0.25], ["Ta", "2f", 0.5, 0.6947, 0.25], ["O", "4g", 0.2512, 0.0841, 0.5994], ["O", "4g", 0.2683, 0.4367, 0.9925]], "relaxed_in": "r²SCAN", "starting_structure": "a measured one from the Crystallography Open Database"}, "values": {"band_gap_with_spin–orbit_coupling_in_r²SCAN_in_eV": 4.56, "split-off_energy_of_the_valence_edge_in_r²SCAN_in_eV": null, "spin_splitting_at_the_valence_edge_in_r²SCAN_in_meV": 0, "linear_coefficient_of_the_valence_edge's_spin_splitting_in_r²SCAN_in_eV_Å": 0, "share_of_Rashba's_pattern_in_the_valence_edge's_spins_in_r²SCAN_in_%": 0, "share_of_the_valence_edge's_spins_on_one_axis_in_r²SCAN_in_%": null, "overall_share_of_the_valence_edge's_spins_on_one_axis_in_r²SCAN_in_%": null, "split-off_energy_of_the_conduction_edge_in_r²SCAN_in_eV": null, "spin_splitting_at_the_conduction_edge_in_r²SCAN_in_meV": 0, "linear_coefficient_of_the_conduction_edge's_spin_splitting_in_r²SCAN_in_eV_Å": 0, "share_of_Rashba's_pattern_in_the_conduction_edge's_spins_in_r²SCAN_in_%": 0, "share_of_the_conduction_edge's_spins_on_one_axis_in_r²SCAN_in_%": null, "overall_share_of_the_conduction_edge's_spins_on_one_axis_in_r²SCAN_in_%": null, "valley_splitting_of_the_valence_edge_in_r²SCAN_in_meV": 0}, "notes_on_the_results": {"notes": ["Band gap with the coupling: 4.56 eV, indirect, from Γ to a point near k = (0.35, 0.5, 0.37), against 4.59 eV without it. Here k is in the reciprocal axes of the conventional cell.", "Without the coupling, neither edge is a threefold level that lies clear of the other bands, so no split-off energy is given."]}, "run_times": {"this_calculation": ["r²SCAN+SOC single point with band energies (12 atoms, 72 k-points, with a search for the band edges over many further k-points): 15 s on 16 vCPUs (Intel Xeon)."]}}